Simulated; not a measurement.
{"formula": "KBeGaAs2", "space_group": "C2/m", "property": "spin–orbit splittings at the band edges", "method": {"name": "r²SCAN with spin–orbit coupling", "program": "dft", "known_error": "In our tests on 11 semiconductors with no atom heavier than tellurium, r²SCAN's split-off energies were typically 5% under the measured ones (in Carrier and Wei, arXiv:cond-mat/0403409), while its gaps are usually too narrow, and its spin splittings have had only one test against measurement (Sakano et al., arXiv:1205.3005)."}, "notes": ["The bands, and so the gap, were made self-consistent with spin–orbit coupling, with no atom moved.", "The crystal has an inversion, which with time reversal keeps every level twofold, so no band's spins are split.", "The remaining notes are on the crystal's structure and ground state.", "The gap in r²SCAN is typically 20 to 30% too narrow, by our tests."], "values": {"r²SCAN_gap_without_the_coupling_eV": 1.19, "r²SCAN_gap_with_the_coupling_eV": 1.15, "valence_top_at": "Γ", "conduction_bottom_at": "Γ", "valence_spin_splitting_meV": 0, "valence_spin_splitting_coefficient_α_eV_Å": 0, "conduction_spin_splitting_meV": 0, "conduction_spin_splitting_coefficient_α_eV_Å": 0}, "structure": {"cell": {"a": 12.564, "b": 3.948, "c": 9.482, "beta": 96.81}, "sites": [["K", "4i", 0.1528, 0, 0.1609], ["Be", "4i", 0.1775, 0, 0.5718], ["Ga", "4i", 0.4507, 0, 0.3217], ["As", "4i", 0.1242, 0, 0.8033], ["As", "4i", 0.3644, 0, 0.5562]], "relaxed_in": "r²SCAN", "starting_structure": "a calculated one from the Alexandria database"}, "ground_state": {"method": "r²SCAN", "program": "dft", "energy_above_hull_meV_per_atom": 60, "magnetic_order": "none"}, "notes_on_the_results": {"notes": ["Without the coupling, neither edge is a threefold level that lies clear of the other bands, so no split-off energy is given."]}, "run_times": {"this_property": ["r²SCAN+SOC single point with band energies (10 atoms, 48 k-points, with a search for the band edges over many further k-points): 16 s on 16 vCPUs (Intel Xeon)."]}}